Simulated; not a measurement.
{"formula": "NiTiWO6", "space_group": "P-31c", "property": "electric field gradients and quadrupole couplings", "method": {"name": "r²SCAN+U (U = 2.4 eV on Ni, 1.4 eV on Ti and 3 eV on W)", "program": "our DFT code", "known_error": "In our tests on 74 crystals, none a known magnet or with a U, 83 quadrupole couplings lay typically 10% from the measured ones, but small ones can be far off, and in four salts with nearly degenerate d orbitals Fe's Mössbauer splittings were mostly 1.6 to 3 times too large."}, "notes": ["The gradients are for atoms at rest. Vzz is the tensor's principal value of largest size. A coupling is the size of eQVzz/h, for the isotope's tabulated quadrupole moment Q (Stone, IAEA, INDC(NDS)-0833, 2021).", "Spin–orbit coupling is left out, which can move the gradients at and beside W. In our tests it moved some heavy elements' by next to nothing, and Bi's in Bi₂Se₃ by over half.", "The gradient at Ni is less sure than the known error says. In our repeats of gradients over 0.3 × 10²¹ V/m² that passed our other checks, our DFT code's and VASP's sizes differed by over a quarter at 17 of 48 sites of Ni and 12 of 44 of Ir, against 4% of all others.", "We haven't compared a gradient at W with measurement, so the known error doesn't cover it.", "The gradients are those of the magnetic state, whose order, uneven filling of the orbitals or slight distortion can give a site a gradient or an asymmetry that the structure's symmetry forbids. Where it makes a site's atoms differ, the largest is given. An NQR line leaves out the hyperfine field of that order, which would split it.", "The remaining notes are on the crystal's structure and ground state.", "In our tests on oxides of divalent Mn or Ni, the gap in r²SCAN with a U was mostly too narrow, by up to 1.8 eV.", "r²SCAN+U can choose the wrong magnetic order, or give one to a crystal that really has none."], "structure": {"cell": {"a": 5.035, "c": 8.81}, "sites": [["Ni", "2b", 0, 0, 0], ["Ti", "2c", "1/3", "2/3", 0.25], ["W", "2d", "2/3", "1/3", 0.25], ["O", "12i", 0.0061, 0.3534, 0.6326]], "relaxed_in": "r²SCAN+U (U = 2.4 eV on Ni, 1.4 eV on Ti and 3 eV on W)", "starting_structure": "a calculated one from the Alexandria database"}, "values": {"sites": {"Ni": {"Vzz_1e21_V_per_m2": -0.188, "asymmetry": 0.0, "isotope": "61Ni", "quadrupole_coupling_size_MHz": 0.738, "highest_NQR_line_MHz": 0.369}, "Ti": {"Vzz_1e21_V_per_m2": 1.44, "asymmetry": 0.0, "Vzz_axis": "along c", "isotope": "49Ti", "quadrupole_coupling_size_MHz": 8.61, "highest_NQR_line_MHz": 1.85}, "W": {"Vzz_1e21_V_per_m2": 12.3, "asymmetry": 0.0}, "O": {"Vzz_1e21_V_per_m2": 3.43, "asymmetry": 0.67, "isotope": "17O", "quadrupole_coupling_size_MHz": 2.12, "highest_NQR_line_MHz": 0.592}}}, "ground_state": {"method": "r²SCAN+U", "program": "our DFT code", "energy_above_hull_meV_per_atom": 91, "magnetic_order": "antiferromagnetic"}, "run_times": {"this_property": ["Our DFT code, r²SCAN+U single point with electric field gradients (18 atoms, 320 k-points, spin-polarised): 26 s on 16 vCPUs (AMD EPYC)."]}}